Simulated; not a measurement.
{"formula": "NbNi6Sb", "space_group": "Pmm2", "property": "relaxed structure and formation energy", "method": {"name": "r²SCAN", "program": "dft", "known_error": "On alloys and other crystals with few anions or none in our tests, it missed measured formation enthalpies by 0.05 eV per atom and volumes by 1.5% on average. Its competing phases and elements may have used any of our builds. Put on one zero, their energies agreed within 0.13 meV per atom in nine of ten, but about one magnetic run in fifty ended in another state."}, "notes": ["A learned potential took the relaxation's first steps, and DFT finished it. No distortion of lower symmetry was looked for, except any that an order of spins or orbitals brings, so the crystal may be unstable against one.", "The values with spin–orbit coupling rest on a further run, with no atom moved. All the others leave it out.", "The hull is built from a list of measured and predicted phases of these elements, in the same method. Most of those were relaxed by a learned potential and then loosely by DFT, which in a few left the potential's cell as it was.", "In our tests the cohesive energies of 22 transition metals missed by 0.4 eV per atom on average, and a compound carries its elements' errors in proportion.", "The states at the Fermi level are averaged over about 0.1 eV.", "A label such as Ni1 counts that element's sites, in the structure's order.", "The formation energy is relative to bcc Nb, ferromagnetic fcc Ni and rhombohedral Sb.", "Our list of phases has no other structure of this formula, so none was compared."], "structure": {"cell": {"a": 4.227, "b": 5.161, "c": 4.496}, "sites": [["Nb", "1a", 0, 0, 0], ["Ni", "1b", 0, 0.5, 0.0154], ["Ni", "1c", 0.5, 0, 0.6515], ["Ni", "2g", 0, 0.2507, 0.4936], ["Ni", "2h", 0.5, 0.2489, 0.1708], ["Sb", "1d", 0.5, 0.5, 0.6758]], "relaxed_in": "r²SCAN", "before_relaxation": {"source": "a calculated one from the Open Quantum Materials Database", "space_group": "Pmm2", "cell": {"a": 4.251, "b": 5.175, "c": 4.54}, "sites": [["Nb", "1a", 0, 0, 0], ["Ni", "1b", 0, 0.5, 0.0171], ["Ni", "1c", 0.5, 0, 0.6552], ["Ni", "2g", 0, 0.2503, 0.4933], ["Ni", "2h", 0.5, 0.2484, 0.1743], ["Sb", "1d", 0.5, 0.5, 0.68]]}}, "values": {"formation_energy_eV_per_atom": -0.147, "energy_above_hull_meV_per_atom": 58, "cohesive_energy_eV_per_atom": 4.76, "band_gap_eV": 0.0, "states_at_fermi_level_per_eV_per_atom": 0.68, "unenhanced_sommerfeld_coefficient_mJ_per_K2_per_mol_of_atoms": 1.6, "density_g_per_cm3": 9.6, "volume_Å3_per_atom": 12.26, "magnetic_order": "none", "formation_energy_with_spin_orbit_eV_per_atom": -0.145, "band_gap_with_spin_orbit_eV": 0.0, "states_at_fermi_level_with_spin_orbit_per_eV_per_atom": 0.68, "dimensions_of_bonding": 3, "is_polar": true, "nearest_neighbours_Å": {"Ni–Ni": 2.51, "Nb–Ni": 2.57, "Ni–Sb": 2.58}, "neighbours": {"Nb": "12 Ni at 2.57 to 2.63 Å [anticuboctahedron]", "Ni1": "8 Ni (2 at 2.51, 4 at 2.58 and 2 at 2.68 Å), 2 Nb at 2.58 Å and 2 Sb at 2.61 Å [anticuboctahedron]", "Ni2": "8 Ni (2 at 2.51, 4 at 2.58 and 2 at 2.67 Å), 2 Sb at 2.58 Å and 2 Nb at 2.63 Å [anticuboctahedron]", "Ni3": "8 Ni at 2.51 to 2.68 Å, 2 Nb at 2.57 and 2.62 Å and 2 Sb at 2.61 Å [anticuboctahedron]", "Ni4": "8 Ni at 2.51 to 2.67 Å, 2 Sb at 2.58 and 2.61 Å and 2 Nb at 2.59 Å [anticuboctahedron]", "Sb": "12 Ni (4 at 2.58 and 8 at 2.61 Å) [anticuboctahedron]"}, "shortest_distances_of_other_pairs_Å": {"Nb–Sb": 3.64}, "lowest_mixture_of_other_formulas": [{"formula": "NbNi3", "space_group": "Pmmn", "share_of_atoms": 0.5, "formation_energy_eV_per_atom": -0.281, "structure_is_from": "the Materials Project"}, {"formula": "NiSb", "space_group": "P6_3/mmc", "share_of_atoms": 0.25, "formation_energy_eV_per_atom": -0.255, "structure_is_from": "the Materials Project"}, {"formula": "Ni", "share_of_atoms": 0.25}], "energy_above_that_mixture_meV_per_atom": 58}, "notes_on_the_results": {"notes": ["No lower state came from starting with parallel or opposed spins."]}, "run_times": {"relaxation_and_ground_state": ["The learned potential PET-OMat, first guess at the structure, which DFT may not use (8 atoms): 9 s on 4 vCPUs (Intel Xeon).", "r²SCAN single point, 14 runs (8 atoms): from 21 s (96 k-points, spin-polarised) to 67 s (896 k-points) on 4 vCPUs (Intel Xeon), summing to 9.3 min.", "r²SCAN relaxation (8 atoms, 360 k-points, 6 steps): 19 s on 16 vCPUs (Intel Xeon).", "r²SCAN single point with band energies (8 atoms, 480 k-points, bands at 360 k-points): 30 s on 16 vCPUs (Intel Xeon).", "r²SCAN single point with density of states (8 atoms, 216 k-points, 1,728-point k-mesh for the density of states): 65 s on 4 vCPUs (Intel Xeon).", "r²SCAN+SOC single point with density of states (8 atoms, 216 k-points, 1,728-point k-mesh for the density of states): 66 s on 16 vCPUs (Intel Xeon).", "Together these used 73 vCPU-minutes."]}}